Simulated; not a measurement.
{"formula": "Ba4In2Te2Se5", "space_group": "P4/mbm", "property": "point defect", "of": {"defect": "Se vacancy", "site": ["Se", "2a", 0, 0, 0]}, "method": {"name": "HSE06 supercell at one k-point, with the atoms held where r²SCAN+rVV10 left them after a search in PBEsol, and corrected for its size", "program": "VASP 6.6.1, with our DFT code for the band gap and the permittivities, and pydefect 0.10.1 for the correction", "known_error": "Seven anion vacancies' levels were 0.5 eV from measured ones on average."}, "notes": ["Only the nearest neighbours are listed, so longer bonds may be left out.", "The remaining notes are on the crystal's structure and ground state.", "The gap in r²SCAN+rVV10 is typically 20 to 30% too narrow, by our tests.", "With spin–orbit coupling a gap in r²SCAN+rVV10 is usually too narrow, so it needn't be nearer the real one than the gap without."], "caution": "Some of these results are doubtful; see the notes after them.", "values": {"host_band_gap_eV": 2.67, "stable_charges": null, "transition_levels": [{"charges": "+2/0", "above_valence_band_eV": null, "below_conduction_band_eV": null}]}, "structure": {"cell": {"a": 8.605, "c": 11.338}, "sites": [["Ba", "4e", 0, 0, 0.2867], ["Ba", "4g", 0.155, 0.655, 0], ["In", "4f", 0, 0.5, 0.345], ["Te", "4h", 0.1815, 0.6815, 0.5], ["Se", "2a", 0, 0, 0], ["Se", "8k", 0.3408, 0.8408, 0.1977]], "relaxed_in": "r²SCAN+rVV10", "starting_structure": "a calculated one from the Materials Project"}, "ground_state": {"method": "r²SCAN+rVV10", "program": "our DFT code", "energy_above_hull_meV_per_atom": 0, "magnetic_order": "none"}, "notes_on_the_results": {"notes": ["Charges from +2 to 0 were calculated, in a supercell of 52 atoms whose images lie 12.2 Å apart. There, at one mean-value k-point, away from Γ, VASP relaxed eight defect structures with PBEsol, and then, with r²SCAN+rVV10, the best at each charge that the defect held. A relaxation stops, often at its first step in the second functional, once it is predicted to gain under 4 meV more in the first or 8 meV in the second, and that gain is counted. One that runs out of steps may have up to 50 meV left. The size correction (after Kumagai and Oba) uses a static permittivity of 13.3 to 14.2 by axis. Of two sites it is on the one that is lowest at a charge of +2, by 1.08 eV in PBEsol. Its other charges were started only there, and on another site its levels may differ.", "VASP then ran HSE06 on three of the defect's structures and on the perfect cell, with the atoms held. Those are the states that were stable in r²SCAN or might become so, and the hybrid hasn't tested any other charge. The valence-band top is the perfect cell's highest level, moved by r²SCAN's step from its k-point to the true top, and the gap of 2.7 eV is HSE06's by our DFT code. These values leave out spin–orbit coupling, which narrows the ground state's gap by 0.14 eV.", "As the Fermi level rises through the gap, the defect's charge seems to go from +2 to 0. (+2/0) isn't settled: at a charge of +1, the study in r²SCAN, with self-interaction taken out, traps its electron, and the hybrid binds it less than that study does, and by under 0.6 eV if at all, on a structure from that study. Whatever that state's energy, the charges +2 and 0 cross 1.99 eV above the valence-band top and 0.67 eV below the conduction-band bottom. The charge of 0 may not be stable at all, since the state at a charge of +1 may lie lower. No negative state was found to be stable in the gap.", "Counting from the valence-band top, the study from r²SCAN+rVV10's energies, in the same gap, has (+2/+1) at 1.84 eV; (+1/0) at 2.02 eV. That study's energy at a charge of +1 isn't plain r²SCAN's, whose self-interaction tends to spread a carrier. The trapped electron's energy is taken from its orbital, as calculated in the same structure without that carrier. Not all of that study's levels are settled.", "At a charge of +2, its 6 nearest Ba (at first 3.25 Å away) move by 0.1 to 0.4 Å outwards, and its 8 nearest Se (at first 3.94 Å away) move about 0.2 Å inwards. At a charge of 0, one Se atom nearby moves 1.1 Å, to lie between two empty sites, and then has 1 In at 2.80 Å and 4 Ba at 2.96 to 3.82 Å.", "With self-interaction taken out, the study in r²SCAN traps an electron 0.83 eV from the conduction-band bottom, at a charge of +1. Methods can differ by half an eV or more on such a carrier, even on one structure.", "No run was made at a negative charge, since the search stops where PBEsol shows no level of the defect's own for more electrons, so such a state isn't ruled out.", "These further numbers aren't settled. A state at a charge of +1 isn't counted, since a carrier is bound less than in r²SCAN with its self-interaction taken out. If it is counted, then by HSE06's own states, at +2, +1 and 0, the metastable (+2/+1) lies 0.51 eV below the conduction-band bottom. The energy of so spread an electron depends on the cell. At its one k-point, the perfect crystal's lowest empty level lies 0.09 eV above the conduction-band bottom, and the electron gains up to 0.08 eV by exchange with itself.", "The study in r²SCAN has these doubts, which the hybrid hasn't tested. With the Fermi level at the conduction-band bottom, Te on Se's site and a distant vacancy of Te together cost 2.5 eV less, so there this vacancy may turn into such a pair. A separate search, for the crystal's doping limits, found this defect lower, with a formation energy at the valence-band top of 5.83 eV at a charge of −2, though perhaps on another site. So a stable charge or a level may be missing or wrong here.", "HSE06 often makes so wide a gap too narrow, by a few tenths of an eV or, in the widest, by over 2 eV, so levels may lie further from one edge or both than is given, and one just inside the true gap may be missed.", "The remaining notes are on the crystal's structure and ground state.", "The ground state's band edges weren't searched for again with spin–orbit coupling, so its gap with that may be too wide."]}, "run_times": {"this_property": ["Our DFT code, r²SCAN single point, 2 runs (26 atoms): 15 s (18 k-points) and 37 s (54 k-points) on 4 vCPUs (Intel Xeon 6975P-C).", "Our DFT code, r²SCAN single point with band energies, 3 runs (26 atoms, 18 k-points): from 27 s (bands at 4 k-points) to 97 s (bands at 16 k-points) on 4 vCPUs, summing to 2.8 min.", "Our DFT code, r²SCAN single point with band energies (26 atoms, 18 k-points, bands at 25 k-points): 4 s on one H100 GPU.", "Our DFT code, HSE06 single point with band energies (26 atoms, 18 k-points, bands at 3 k-points): 3.9 min on 32 vCPUs (AMD EPYC).", "Our DFT code, r²SCAN single point with band energies (26 atoms, 32 k-points, bands at 4 k-points): 33 s on 4 vCPUs (Intel Xeon 6975P-C).", "Our DFT code, r²SCAN DFPT Γ-point phonons, permittivity and Born charges with their ground state (26 atoms, 36 k-points, further k-points of its own for the field's response): 2.1 min on 16 vCPUs (AMD EPYC).", "pydefect, finite-size charge corrections, 13 runs: 2 to 3 s each on 4 vCPUs, summing to 31 s.", "Its runs, timed or not, include those on the perfect crystal, and the semilocal search for the defect's structures."]}}